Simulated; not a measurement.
{"formula": "Ti3CrIn2C2", "space_group": "P3m1", "property": "plasma frequency and Fermi velocity", "method": {"name": "r²SCAN", "program": "The DFT code and BoltzTraP2 26.3.1", "known_error": "In our tests on 28 metals, its plasma frequencies missed the measured ones by 13% in the median and were mostly too high, most of all in the magnets Fe and FeSn, at 1.7 and 2.6 times the measured."}, "notes": ["BoltzTraP2 interpolated the bands from 550 irreducible k-points. The sums over the Fermi surface are at 300 K, without spin–orbit coupling. The plasma frequency is Drude's, unscreened. All electrons are taken to have one mean free path λ, which isn't calculated. Correlations that make electrons heavier are left out.", "These are the figures of the magnetic order that is given, and can change much with that order.", "The remaining notes are on the crystal's structure and ground state.", "r²SCAN puts the magnetic metals Cr, Fe and Co too low in energy beside many of their compounds, so one that has been made can seem unstable, most of all where that element is among its competing phases.", "r²SCAN can give a metal moments that are too large, or that the real one lacks, and can choose the wrong order."], "caution": "The crystal's structure or ground state is in some doubt; see the notes after the results.", "structure": {"cell": {"a": 3.117, "c": 13.912}, "sites": [["Ti", "1a", 0, 0, 0], ["Ti", "1a", 0, 0, 0.3483], ["Ti", "1b", "1/3", "2/3", 0.5084], ["Cr", "1b", "1/3", "2/3", 0.8507], ["In", "1a", 0, 0, 0.6832], ["In", "1b", "1/3", "2/3", 0.174], ["C", "1c", "2/3", "1/3", 0.4282], ["C", "1c", "2/3", "1/3", 0.9176]], "relaxed_in": "r²SCAN", "starting_structure": "a calculated one from the Open Quantum Materials Database"}, "values": {"plasma_frequency_eV": 3.36, "rms_fermi_velocity_1e5_m_per_s": 4.7, "resistivity_times_mean_free_path_1e-16_ohm_m2": 20.8, "lowest_plasma_frequency_eV": 1.28, "highest_plasma_frequency_eV": 4.02, "resistivity_times_mean_free_path_along_best_axis_1e-16_ohm_m2": 14.6, "resistivity_times_mean_free_path_along_worst_axis_1e-16_ohm_m2": 142, "spin_polarisation_of_current_percent": -8}, "ground_state": {"method": "r²SCAN", "program": "dft", "energy_above_hull_meV_per_atom": 70, "magnetic_order": "ferromagnetic", "kind_of_order_is_decided_in_this_method": false}, "notes_on_the_results": {"notes": ["The plasma frequency is 4.02 eV in the ab plane and 1.28 along c, with a root mean square of 3.36.", "The resistivity times λ is 14.6 × 10⁻¹⁶ Ω m² in the ab plane and 142 along c, with a harmonic mean of 20.8.", "The mean plasma frequency is 2.28 eV for the majority spin and 2.47 eV for the minority spin, which add in squares. In these sums the two spins have 0.15 and 0.14 states per eV and atom, with root-mean-square velocities of 4.40 and 5.00 × 10⁵ m/s. With one relaxation time, the current's spin polarisation is 8%, in favour of the minority spin.", "The remaining notes are on the crystal's structure and ground state.", "The magnetic order is undecided, since the lowest states are too close to rank with confidence."]}, "run_times": {"this_property": ["r²SCAN single point with band energies, 5 runs (8 atoms, 1,024 k-points, spin-polarised): from 17 s to 1.7 min (both of those: bands at 320 k-points) on 16 vCPUs, summing to 3.4 min.", "BoltzTraP2, band interpolation and Boltzmann transport, 3 runs (8 atoms, 11 bands): from 5 s (181 irreducible k-points) to 10 s (550 irreducible k-points) on 4 vCPUs (AMD EPYC), summing to 21 s.", "Together these used 56 vCPU-minutes."]}}